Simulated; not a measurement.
{"material": "GaSb/Zn₀.₈₇₅Mg₀.₁₂₅Te on InAs(110)", "family": "junctions between semiconductors of different families", "design": {"substrate": "InAs", "face": "110", "first": "GaSb", "second": "Zn0.875Mg0.125Te"}, "junction": "GaSb/Zn₀.₈₇₅Mg₀.₁₂₅Te on InAs(110)", "substrate": "InAs", "face": "110", "method": "VASP. Each layer is strained to the substrate's lattice and relaxed in r²SCAN+rVV10. Its band edges are HSE06's, plus the shift that spin–orbit coupling gives the valence edge in r²SCAN. A superlattice of the two, relaxed in r²SCAN, lines them up. An alloy's conduction edge is the centre of its lowest unfolded valley. Its valence edge comes from the centre of its cell's three top levels, split again by the standard three-band formula, with its parents' calculated splitting under this strain and the cell's own strength of spin–orbit coupling.", "check_against_measurements": {"summary": "Against 14 measured junctions between families, the barrier for holes missed by 0.38 eV on average and by up to 0.75. Ten have germanium or its tin alloy as one side, six of them from one laboratory, and all ten steps came out too large in size. Only two join a III–V to a II–VI, and both came out about 0.2 eV too small. The other two, with silicon and copper chloride, came out 0.6 eV too small, and silicon-rich layers were left out of these rules after that was seen. Ten were measured on (001), where the offset depends on the interface's make-up, and all were calculated on (110). Barriers for electrons missed by 0.34 on average, their changes were no better than predicting none, and the gaps weren't scored.", "properties": {"barrier for holes": {"bar": "missed, with values 0.38 eV off on average against a bar of 0.34, though its error in a change is 0.17 where predicting no change has 0.49", "least_change_taken_as_resolved": "0.65 eV"}}, "failed": {"barrier for electrons": "an error in a change of 0.34 eV, against a bar of 0.17 and 0.33 for predicting no change"}}, "limits": "The atoms are at rest and the interfaces abrupt. Each layer is taken as coherent and uniform, whether or not it could be grown so. This method's gaps are mostly too small, by up to about 0.3 eV in cubic III–V compounds, 0.5 in cubic II–VI ones and 0.9 in ZnO, so it can close a narrow gap that is really open. Real interfaces between families mix and dope each other, which is left out. Against the centre of the top levels in cells of 256 atoms, in r²SCAN without spin–orbit coupling, an alloy's valence edge was mostly within 0.04 eV, but up to 0.12 too low in alloys of very unlike anions, whose highest, partly localised level lay up to 0.18 above it. The small cell also mixes the valleys, so the conduction edge can lie 0.3 eV above the cell's lowest level, and is then uncertain by about 0.1.", "definition": "A barrier is the step in energy that a carrier meets in passing from the first layer into the second, as the mean of the superlattice's two interfaces. For electrons it is the second layer's conduction edge less the first's, and for holes the first layer's valence edge less the second's.", "barriers_eV": {"HSE06": {"electrons": 0.538, "holes": 0.916}, "HSE06 with spin–orbit coupling": {"electrons": 0.538, "holes": 0.872}}, "alignment_as_calculated": "of type I, with both carriers in the first layer, though its smaller barrier is near enough to zero for the method's error to change the type", "first_layer": {"material": "GaSb", "cell": "four atoms", "unstrained_a_by_Vegards_law_A": 6.109, "mean_strain_in_plane_percent": -0.38, "strain_along_growth_axis_percent": 0.23, "mean_tensile_stress_in_plane_GPa": -0.5, "mean_bond_lengths_A": {"Ga–Sb": 2.641}, "band_gap_eV": {"HSE06": 0.837, "HSE06 with spin–orbit coupling": 0.619}, "HSE06_valleys_above_conduction_edge_eV": {"Γ": [-0.0], "L": [0.19, 0.19, 0.13, 0.13], "Δ": [0.51, 0.51, 0.48], "X": [0.56, 0.56, 0.53]}, "r2SCAN_splitting_of_top_two_valence_bands_eV": 0.033, "structure_before_relaxing": {"cell_A": [[4.303, 0.0, 0.0], [0.0, 6.086, 0.0], [0.0, 0.0, 4.33]], "symbols": ["Ga", "Sb", "Ga", "Sb"], "positions_A": [[0.0, 0.0, 1.082], [0.0, 1.522, 3.247], [2.152, 3.043, 3.247], [2.152, 4.564, 1.082]]}, "structure_after_relaxing": {"cell_A": [[4.303, 0.0, 0.0], [0.0, 6.086, 0.0], [0.0, 0.0, 4.33]], "symbols": ["Ga", "Sb", "Ga", "Sb"], "positions_A": [[-0.0, 0.003, 1.082], [0.0, 1.519, 3.247], [2.152, 3.046, 3.247], [2.152, 4.562, 1.082]]}}, "second_layer": {"material": "Zn0.875Mg0.125Te", "cell": "one special quasirandom structure of 32 atoms", "unstrained_a_by_Vegards_law_A": 6.132, "mean_strain_in_plane_percent": -0.75, "strain_along_growth_axis_percent": 0.59, "mean_tensile_stress_in_plane_GPa": -0.7, "mean_bond_lengths_A": {"Mg–Te": 2.738, "Zn–Te": 2.635}, "band_gap_eV": {"HSE06": 2.291, "HSE06 with spin–orbit coupling": 2.029}, "HSE06_valleys_above_conduction_edge_eV": {"Γ": [0.0], "L": [0.5, 0.5, 0.39, 0.39], "Δ": [0.71, 0.71, 0.63], "X": [0.7, 0.73, 0.63]}, "splitting_of_top_two_valence_bands_from_its_parents_under_this_strain_eV": 0.055, "small_cells_own_highest_level_above_the_valence_edge_eV": -0.0, "structure_before_relaxing": {"cell_A": [[8.607, 0.0, 0.0], [0.0, 12.172, 0.0], [0.0, 0.0, 8.711]], "symbols": ["Zn", "Te", "Zn", "Te", "Zn", "Te", "Zn", "Te", "Zn", "Te", "Zn", "Te", "Zn", "Te", "Zn", "Te", "Zn", "Te", "Zn", "Te", "Mg", "Te", "Zn", "Te", "Zn", "Te", "Zn", "Te", "Zn", "Te", "Mg", "Te"], "positions_A": [[0.0, 0.0, 1.089], [0.0, 1.522, 3.267], [2.152, 3.043, 3.267], [2.152, 4.564, 1.089], [0.0, 0.0, 5.445], [0.0, 1.522, 7.622], [2.152, 3.043, 7.622], [2.152, 4.564, 5.445], [0.0, 6.086, 1.089], [0.0, 7.608, 3.267], [2.152, 9.129, 3.267], [2.152, 10.65, 1.089], [0.0, 6.086, 5.445], [0.0, 7.608, 7.622], [2.152, 9.129, 7.622], [2.152, 10.65, 5.445], [4.303, 0.0, 1.089], [4.303, 1.522, 3.267], [6.455, 3.043, 3.267], [6.455, 4.564, 1.089], [4.303, 0.0, 5.445], [4.303, 1.522, 7.622], [6.455, 3.043, 7.622], [6.455, 4.564, 5.445], [4.303, 6.086, 1.089], [4.303, 7.608, 3.267], [6.455, 9.129, 3.267], [6.455, 10.65, 1.089], [4.303, 6.086, 5.445], [4.303, 7.608, 7.622], [6.455, 9.129, 7.622], [6.455, 10.65, 5.445]]}, "structure_after_relaxing": {"cell_A": [[8.607, 0.0, 0.0], [0.0, 12.172, 0.0], [0.0, 0.0, 8.723]], "symbols": ["Zn", "Te", "Zn", "Te", "Zn", "Te", "Zn", "Te", "Zn", "Te", "Zn", "Te", "Zn", "Te", "Zn", "Te", "Zn", "Te", "Zn", "Te", "Mg", "Te", "Zn", "Te", "Zn", "Te", "Zn", "Te", "Zn", "Te", "Mg", "Te"], "positions_A": [[0.015, 0.029, 1.109], [0.009, 1.538, 3.274], [2.137, 3.067, 3.257], [2.139, 4.554, 1.101], [0.024, 0.027, 5.441], [-0.004, 1.516, 7.636], [2.133, 3.063, 7.651], [2.149, 4.527, 5.443], [0.017, 6.073, 1.11], [-0.0, 7.583, 3.262], [2.14, 9.119, 3.259], [2.149, 10.643, 1.093], [0.017, 6.063, 5.43], [0.074, 7.507, 7.637], [2.143, 9.112, 7.653], [2.092, 10.579, 5.458], [4.282, 0.027, 1.103], [4.302, 1.607, 3.193], [6.474, 3.084, 3.257], [6.465, 4.585, 1.093], [4.292, 0.047, 5.434], [4.303, 1.584, 7.708], [6.469, 3.078, 7.652], [6.454, 4.559, 5.453], [4.282, 6.069, 1.11], [4.299, 7.596, 3.272], [6.462, 9.114, 3.246], [6.451, 10.708, 1.154], [4.281, 6.065, 5.436], [4.237, 7.527, 7.635], [6.475, 9.111, 7.636], [6.523, 10.646, 5.372]]}}, "superlattice_before_relaxing": {"cell_A": [[8.607, 0.0, 0.0], [0.0, 12.172, 0.0], [0.0, 0.0, 34.765]], "symbols": ["Ga", "Sb", "Ga", "Sb", "Ga", "Sb", "Ga", "Sb", "Ga", "Sb", "Ga", "Sb", "Ga", "Sb", "Ga", "Sb", "Ga", "Sb", "Ga", "Sb", "Ga", "Sb", "Ga", "Sb", "Ga", "Sb", "Ga", "Sb", "Ga", "Sb", "Ga", "Sb", "Ga", "Sb", "Ga", "Sb", "Ga", "Sb", "Ga", "Sb", "Ga", "Sb", "Ga", "Sb", "Ga", "Sb", "Ga", "Sb", "Ga", "Sb", "Ga", "Sb", "Ga", "Sb", "Ga", "Sb", "Ga", "Sb", "Ga", "Sb", "Ga", "Sb", "Ga", "Sb", "Zn", "Te", "Zn", "Te", "Zn", "Te", "Zn", "Te", "Zn", "Te", "Zn", "Te", "Zn", "Te", "Zn", "Te", "Zn", "Te", "Zn", "Te", "Mg", "Te", "Zn", "Te", "Zn", "Te", "Zn", "Te", "Zn", "Te", "Mg", "Te", "Zn", "Te", "Zn", "Te", "Zn", "Te", "Zn", "Te", "Zn", "Te", "Zn", "Te", "Zn", "Te", "Zn", "Te", "Zn", "Te", "Zn", "Te", "Mg", "Te", "Zn", "Te", "Zn", "Te", "Zn", "Te", "Zn", "Te", "Mg", "Te"], "positions_A": [[-0.0, 0.003, 1.082], [-0.0, 1.519, 3.247], [2.152, 3.046, 3.247], [2.152, 4.562, 1.082], [-0.0, 0.003, 5.412], [-0.0, 1.519, 7.577], [2.152, 3.046, 7.577], [2.152, 4.562, 5.412], [-0.0, 0.003, 9.742], [-0.0, 1.519, 11.907], [2.152, 3.046, 11.907], [2.152, 4.562, 9.742], [-0.0, 0.003, 14.071], [-0.0, 1.519, 16.236], [2.152, 3.046, 16.236], [2.152, 4.562, 14.071], [-0.0, 6.089, 1.082], [-0.0, 7.605, 3.247], [2.152, 9.132, 3.247], [2.152, 10.648, 1.082], [-0.0, 6.089, 5.412], [-0.0, 7.605, 7.577], [2.152, 9.132, 7.577], [2.152, 10.648, 5.412], [-0.0, 6.089, 9.742], [-0.0, 7.605, 11.907], [2.152, 9.132, 11.907], [2.152, 10.648, 9.742], [-0.0, 6.089, 14.071], [-0.0, 7.605, 16.236], [2.152, 9.132, 16.236], [2.152, 10.648, 14.071], [4.303, 0.003, 1.082], [4.303, 1.519, 3.247], [6.455, 3.046, 3.247], [6.455, 4.562, 1.082], [4.303, 0.003, 5.412], [4.303, 1.519, 7.577], [6.455, 3.046, 7.577], [6.455, 4.562, 5.412], [4.303, 0.003, 9.742], [4.303, 1.519, 11.907], [6.455, 3.046, 11.907], [6.455, 4.562, 9.742], [4.303, 0.003, 14.071], [4.303, 1.519, 16.236], [6.455, 3.046, 16.236], [6.455, 4.562, 14.071], [4.303, 6.089, 1.082], [4.303, 7.605, 3.247], [6.455, 9.132, 3.247], [6.455, 10.648, 1.082], [4.303, 6.089, 5.412], [4.303, 7.605, 7.577], [6.455, 9.132, 7.577], [6.455, 10.648, 5.412], [4.303, 6.089, 9.742], [4.303, 7.605, 11.907], [6.455, 9.132, 11.907], [6.455, 10.648, 9.742], [4.303, 6.089, 14.071], [4.303, 7.605, 16.236], [6.455, 9.132, 16.236], [6.455, 10.648, 14.071], [0.015, 0.029, 18.427], [0.009, 1.538, 20.593], [2.137, 3.067, 20.575], [2.139, 4.554, 18.42], [0.024, 0.027, 22.76], [8.603, 1.516, 24.955], [2.133, 3.063, 24.97], [2.149, 4.527, 22.762], [0.017, 6.073, 18.429], [8.607, 7.583, 20.581], [2.14, 9.119, 20.578], [2.149, 10.643, 18.411], [0.017, 6.063, 22.748], [0.074, 7.507, 24.955], [2.143, 9.112, 24.971], [2.092, 10.579, 22.777], [4.282, 0.027, 18.422], [4.302, 1.607, 20.511], [6.474, 3.084, 20.575], [6.465, 4.585, 18.411], [4.292, 0.047, 22.753], [4.303, 1.584, 25.027], [6.469, 3.078, 24.97], [6.454, 4.559, 22.771], [4.282, 6.069, 18.429], [4.299, 7.596, 20.59], [6.462, 9.114, 20.565], [6.451, 10.708, 18.473], [4.281, 6.065, 22.755], [4.237, 7.527, 24.953], [6.475, 9.111, 24.955], [6.523, 10.646, 22.691], [0.015, 0.029, 27.15], [0.009, 1.538, 29.316], [2.137, 3.067, 29.298], [2.139, 4.554, 27.143], [0.024, 0.027, 31.483], [8.603, 1.516, 33.678], [2.133, 3.063, 33.693], [2.149, 4.527, 31.485], [0.017, 6.073, 27.152], [8.607, 7.583, 29.304], [2.14, 9.119, 29.301], [2.149, 10.643, 27.134], [0.017, 6.063, 31.471], [0.074, 7.507, 33.678], [2.143, 9.112, 33.694], [2.092, 10.579, 31.5], [4.282, 0.027, 27.145], [4.302, 1.607, 29.234], [6.474, 3.084, 29.298], [6.465, 4.585, 27.134], [4.292, 0.047, 31.476], [4.303, 1.584, 33.75], [6.469, 3.078, 33.693], [6.454, 4.559, 31.494], [4.282, 6.069, 27.152], [4.299, 7.596, 29.313], [6.462, 9.114, 29.288], [6.451, 10.708, 27.196], [4.281, 6.065, 31.478], [4.237, 7.527, 33.677], [6.475, 9.111, 33.678], [6.523, 10.646, 31.414]]}, "superlattice_after_relaxing": {"cell_A": [[8.607, 0.0, 0.0], [0.0, 12.172, 0.0], [0.0, 0.0, 34.765]], "symbols": ["Ga", "Sb", "Ga", "Sb", "Ga", "Sb", "Ga", "Sb", "Ga", "Sb", "Ga", "Sb", "Ga", "Sb", "Ga", "Sb", "Ga", "Sb", "Ga", "Sb", "Ga", "Sb", "Ga", "Sb", "Ga", "Sb", "Ga", "Sb", "Ga", "Sb", "Ga", "Sb", "Ga", "Sb", "Ga", "Sb", "Ga", "Sb", "Ga", "Sb", "Ga", "Sb", "Ga", "Sb", "Ga", "Sb", "Ga", "Sb", "Ga", "Sb", "Ga", "Sb", "Ga", "Sb", "Ga", "Sb", "Ga", "Sb", "Ga", "Sb", "Ga", "Sb", "Ga", "Sb", "Zn", "Te", "Zn", "Te", "Zn", "Te", "Zn", "Te", "Zn", "Te", "Zn", "Te", "Zn", "Te", "Zn", "Te", "Zn", "Te", "Zn", "Te", "Mg", "Te", "Zn", "Te", "Zn", "Te", "Zn", "Te", "Zn", "Te", "Mg", "Te", "Zn", "Te", "Zn", "Te", "Zn", "Te", "Zn", "Te", "Zn", "Te", "Zn", "Te", "Zn", "Te", "Zn", "Te", "Zn", "Te", "Zn", "Te", "Mg", "Te", "Zn", "Te", "Zn", "Te", "Zn", "Te", "Zn", "Te", "Mg", "Te"], "positions_A": [[0.003, 0.024, 1.162], [0.002, 1.616, 3.263], [2.148, 3.14, 3.288], [2.143, 4.566, 1.082], [-0.004, 0.078, 5.418], [-0.004, 1.599, 7.583], [2.145, 3.13, 7.597], [2.148, 4.657, 5.441], [-0.002, 0.081, 9.749], [-0.003, 1.595, 11.916], [2.148, 3.123, 11.926], [2.148, 4.64, 9.763], [-0.001, 0.09, 14.087], [-0.0, 1.531, 16.293], [2.152, 3.034, 16.172], [2.15, 4.647, 14.086], [0.009, 6.079, 1.185], [-0.005, 7.71, 3.256], [2.151, 9.232, 3.245], [2.151, 10.678, 1.039], [-0.006, 6.179, 5.415], [-0.006, 7.685, 7.588], [2.146, 9.21, 7.593], [2.15, 10.724, 5.426], [-0.003, 6.165, 9.748], [-0.003, 7.68, 11.913], [2.148, 9.207, 11.927], [2.149, 10.725, 9.76], [-0.001, 6.177, 14.085], [0.0, 7.631, 16.278], [2.153, 9.131, 16.185], [2.152, 10.734, 14.089], [4.296, 0.024, 1.209], [4.294, 1.617, 3.296], [6.451, 3.138, 3.254], [6.462, 4.59, 1.054], [4.301, 0.077, 5.44], [4.298, 1.603, 7.593], [6.451, 3.128, 7.59], [6.453, 4.647, 5.424], [4.3, 0.08, 9.75], [4.3, 1.598, 11.908], [6.453, 3.124, 11.927], [6.453, 4.639, 9.759], [4.303, 0.091, 14.07], [4.303, 1.53, 16.266], [6.455, 3.036, 16.185], [6.455, 4.646, 14.092], [4.292, 6.07, 1.159], [4.303, 7.7, 3.241], [6.45, 9.243, 3.274], [6.451, 10.716, 1.102], [4.303, 6.178, 5.41], [4.3, 7.685, 7.585], [6.451, 9.21, 7.61], [6.452, 10.724, 5.452], [4.3, 6.164, 9.748], [4.301, 7.679, 11.916], [6.452, 9.207, 11.927], [6.452, 10.728, 9.767], [4.302, 6.176, 14.09], [4.304, 7.625, 16.29], [6.454, 9.128, 16.17], [6.453, 10.734, 14.081], [0.005, -0.013, 18.385], [0.009, 1.455, 20.589], [2.146, 2.981, 20.545], [2.15, 4.533, 18.407], [0.026, -0.043, 22.753], [8.609, 1.444, 24.947], [2.14, 2.99, 24.945], [2.154, 4.448, 22.737], [0.008, 6.08, 18.355], [8.61, 7.487, 20.587], [2.143, 9.017, 20.59], [2.151, 10.593, 18.451], [0.02, 5.983, 22.752], [0.063, 7.446, 24.946], [2.144, 9.035, 24.954], [2.094, 10.508, 22.766], [4.301, -0.024, 18.342], [4.309, 1.509, 20.49], [6.475, 2.994, 20.575], [6.462, 4.534, 18.423], [4.293, -0.035, 22.745], [4.306, 1.503, 25.016], [6.47, 2.997, 24.953], [6.457, 4.48, 22.761], [4.3, 6.08, 18.38], [4.304, 7.511, 20.608], [6.467, 9.013, 20.533], [6.458, 10.596, 18.415], [4.286, 5.986, 22.759], [4.243, 7.461, 24.946], [6.467, 9.06, 24.925], [6.526, 10.574, 22.646], [0.022, -0.041, 27.14], [0.012, 1.467, 29.304], [2.143, 2.997, 29.277], [2.143, 4.483, 27.12], [0.026, -0.051, 31.467], [8.606, 1.479, 33.644], [2.136, 3.059, 33.731], [2.154, 4.451, 31.463], [0.017, 6.005, 27.137], [8.609, 7.512, 29.291], [2.144, 9.045, 29.276], [2.152, 10.57, 27.114], [0.021, 5.98, 31.45], [0.078, 7.464, 33.651], [2.141, 9.117, 33.717], [2.092, 10.505, 31.467], [4.284, -0.043, 27.145], [4.302, 1.523, 29.247], [6.472, 3.004, 29.276], [6.466, 4.508, 27.115], [4.289, -0.04, 31.493], [4.308, 1.542, 33.755], [6.475, 3.073, 33.711], [6.456, 4.485, 31.462], [4.287, 5.999, 27.138], [4.303, 7.527, 29.295], [6.465, 9.043, 29.257], [6.456, 10.64, 27.169], [4.285, 5.984, 31.447], [4.226, 7.484, 33.633], [6.466, 9.072, 33.662], [6.523, 10.573, 31.383]]}, "run_times": ["r²SCAN+rVV10 relaxation of a strained layer in VASP, 2 runs (4 to 32 atoms): 219 to 2,280 s each on 16 vCPUs (AMD EPYC).", "r²SCAN and HSE06 levels of a strained layer in VASP, 2 runs (4 to 32 atoms): 164 to 2,726 s each on 16 vCPUs (AMD EPYC).", "r²SCAN levels of a strained layer, without and with spin–orbit coupling, in VASP, 2 runs (4 to 32 atoms): 67 to 1,415 s each on 16 vCPUs (AMD EPYC).", "r²SCAN relaxation of the superlattice in VASP (128 atoms): 3,782 s on 60 vCPUs (AMD EPYC)."]}